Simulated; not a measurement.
{"formula": "H4B2O4", "space_group": "P2_1/c", "property": "Bader charges", "method": {"name": "r²SCAN+rVV10, with Bader's analysis of the density", "program": "our DFT code", "known_error": "In our tests on over 100 crystals, our DFT code's and VASP's mean charges of an element differed by 0.01 e in the median, and by about 0.3 e at most, in perchlorates, where our DFT code's match a calculation with all the electrons."}, "notes": ["A Bader charge is not an oxidation state: in a salt it's usually smaller, and in an alloy it also counts how the atoms share the space.", "Our own script averages the atoms' charges, and gives any maximum of the density on a bond between two like atoms of a non-metal or metalloid to those atoms.", "The remaining notes are on the crystal's structure and ground state.", "In a crystal of molecules, the gap in r²SCAN+rVV10 was typically 35 to 45% narrower than by G₀W₀ in our tests."], "caution": "The crystal's structure or ground state is in some doubt; see the notes after the results.", "values": {"mean_charges_e": {"H": 0.65, "B": 1.6, "O": -1.45}, "mean_basin_volumes_Å3": {"H": 1.6, "B": 5.0, "O": 16.8}}, "structure": {"cell": {"a": 7.065, "b": 7.616, "c": 6.786, "beta": 113.33}, "sites": [["H", "4e", 0.0671, 0.2006, 0.0598], ["H", "4e", 0.2038, 0.5655, 0.6979], ["H", "4e", 0.3318, 0.6195, 0.3494], ["H", "4e", 0.3795, 0.1602, 0.8818], ["B", "4e", 0.0787, 0.5767, 0.0863], ["B", "4e", 0.4249, 0.0823, 0.4221], ["O", "4e", 0.0525, 0.7453, 0.5624], ["O", "4e", 0.2474, 0.0556, 0.2429], ["O", "4e", 0.2478, 0.5224, 0.2607], ["O", "4e", 0.4785, 0.2465, 0.9762]], "relaxed_in": "r²SCAN+rVV10", "starting_structure": "a measured one from the Crystallography Open Database"}, "ground_state": {"method": "r²SCAN+rVV10", "program": "our DFT code", "energy_above_hull_meV_per_atom": 187, "magnetic_order": "none"}, "notes_on_the_results": {"notes": ["The remaining notes are on the crystal's structure and ground state.", "Its volume ends 7% smaller than in the measured structure from which it began. The calculation leaves out thermal and zero-point expansion.", "Learned potentials relaxed some other structures of this formula and put them higher, and DFT didn't calculate them, so one may still be lower."]}, "run_times": {"this_property": ["Our DFT code, r²SCAN+rVV10 single point with Bader charges (40 atoms, 120 k-points): 17 s on 16 vCPUs (AMD EPYC)."]}}